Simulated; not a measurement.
{"formula": "CoNiCu", "space_group": "P3m1", "property": "plasma frequency and Fermi velocity", "method": {"name": "r²SCAN", "program": "The DFT code and BoltzTraP2 26.3.1", "known_error": "In our tests on 28 metals, its plasma frequencies missed the measured ones by 13% in the median and were mostly too high, most of all in the magnets Fe and FeSn, at 1.7 and 2.6 times the measured."}, "notes": ["BoltzTraP2 interpolated the bands from 960 irreducible k-points. The sums over the Fermi surface are at 300 K, without spin–orbit coupling. The plasma frequency is Drude's, unscreened. All electrons are taken to have one mean free path λ, which isn't calculated. Correlations that make electrons heavier are left out.", "These are the figures of the magnetic order that is given, and can change much with that order.", "The remaining notes are on the crystal's structure and ground state.", "r²SCAN puts the magnetic metals Cr, Fe and Co too low in energy beside many of their compounds, so one that has been made can seem unstable, most of all where that element is among its competing phases.", "r²SCAN can give a metal moments that are too large, or that the real one lacks, and can choose the wrong order."], "structure": {"cell": {"a": 2.476, "c": 6.195}, "sites": [["Co", "1a", 0, 0, 0], ["Ni", "1b", "1/3", "2/3", 0.3231], ["Cu", "1c", "2/3", "1/3", 0.659]], "relaxed_in": "r²SCAN", "starting_structure": "a calculated one from the Alexandria database"}, "values": {"plasma_frequency_eV": 5.04, "rms_fermi_velocity_1e5_m_per_s": 4.11, "resistivity_times_mean_free_path_1e-16_ohm_m2": 8.64, "lowest_plasma_frequency_eV": 2.66, "highest_plasma_frequency_eV": 5.89, "resistivity_times_mean_free_path_along_best_axis_1e-16_ohm_m2": 6.36, "resistivity_times_mean_free_path_along_worst_axis_1e-16_ohm_m2": 30.3}, "ground_state": {"method": "r²SCAN", "program": "dft", "energy_above_hull_meV_per_atom": 83, "magnetic_order": "antiferromagnetic"}, "notes_on_the_results": {"notes": ["The plasma frequency is 5.89 eV in the ab plane and 2.66 along c, with a root mean square of 5.04. On their own k-mesh, these sums have 0.63 states per eV and atom at the Fermi level.", "The resistivity times λ is 6.36 × 10⁻¹⁶ Ω m² in the ab plane and 30.3 along c, with a harmonic mean of 8.64."]}, "run_times": {"this_property": ["r²SCAN single point with band energies, 6 runs (6 atoms, 3,528 k-points, spin-polarised): from 19 s to 31 s (both of those: bands at 480 k-points) on 16 vCPUs, summing to 2.3 min.", "BoltzTraP2, band interpolation and Boltzmann transport, 3 runs (6 atoms, 14 bands): from 8 s (150 irreducible k-points) to 12 s (960 irreducible k-points) on 4 vCPUs (AMD EPYC), summing to 28 s.", "Together these used 39 vCPU-minutes."]}}